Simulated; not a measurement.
{"subject": "A step of wet etching: the Si–H bond of Si(OSiH₃)₂(SiH₃)–H, attacked in water by OH⁻, with 3 further water molecules", "context": "The cluster is a free molecule that stands for one site of silicon's native oxide, with no lattice to hold it. The etchant is met in TMAH, KOH and ammonia baths. Clusters and etchants are crossed systematically, so this needn't be a workable etch, and one step's rate isn't a film's etch rate.", "cluster_smiles": "[SiH3]O[Si:1]([SiH3])(O[SiH3])[H:2]", "etchant_smiles": "[OH-:3]", "numbered_atoms": "1 is the centre, 2 leaves it, and 3 or an atom like it attacks. Protons on N, O, S and halogens are free to move, so the names are of the starting forms.", "total_charge": -1, "method": {"search": "A learned potential (OrbMol-v2), with a correction for the solvent that we fitted to DFT, searched at random for the complexes, intermediates and saddles, with protons passing directly or by way of the other molecules. It kept only paths on which the named etchant breaks the named bond, though a water may bind the centre too, and which leave the cluster's other bonds whole. So an attack by another of the molecules, on another bond or on a capping group may be faster. Most of that search ran on a quicker network that we taught to copy the potential, which then refined the lowest. All structures are closed shells, so no path by way of radicals, or of the solid's own electrons and holes, was searched.", "structures_and_vibrations": "B3LYP-D4 in PySCF, in a C-PCM continuum of water with SMD's radii (but at least 2 Å for metals), then converged the lowest candidates, followed each saddle downhill to both its ends by relaxations in short steps, and gave the vibrations, by differences of its forces. Its basis is def2-SVP on H to F, and def2-TZVP on heavier atoms without the main groups' f functions, with diffuse functions on N, chalcogens and halogens. Every structure, vibration and energy here is from DFT or beyond. ", "energies": "Final energies are single points by PySCF, in the def2-TZVPD basis with density fitting, in SMD's continuum of water at 25 °C, with SMD18's radii for Br and I and at least 2 Å for each metal. Elements past Kr have def2's scalar-relativistic core potentials, and there is no other relativity, no spin–orbit coupling and no counterpoise correction. The second continuum is C-PCM, with 1.2 times the van der Waals radii (1.32 Å for H, and at least 2.4 Å for metals) and no surface tensions. The values in a vacuum are on the same structures. There most ions with two or more negative charges don't bind their last electrons, which only the basis holds in. CCSD(T) is a composite estimate of its basis limit in a vacuum, with ωB97M-V's solvation energy added: Hartree–Fock in quadruple zeta, MP2's correlation extrapolated from triple and quadruple zeta (both by PySCF), and Psi4's DLPNO-CCSD(T) less its local MP2 in triple zeta, with its normal cut-offs, but for a tight one on pairs and looser ones on triples. The bases are jun-cc-pV(n+d)Z for H, B to F and Al to Cl, cc-pwCVnZ for the d block, and aug-cc-pwCVnZ less its highest diffuse shell for the heavier p block, with core potentials from Cu on. The d block's outer cores and the heavier p block's d shells are correlated, and other cores are frozen. On 14 small reactions of ours, the local approximation was 0.014 eV (0.6% of their mean size) from canonical CCSD(T) on average, and at most 0.04 eV (3%), and bound every complex a little too weakly.", "charges_and_bond_orders": "Charges, Wiberg's bond orders (both in intrinsic atomic orbitals) and frontier levels are ωB97M-V's in SMD. Atoms are numbered by their lines in that point's own structure, and angles are in degrees.", "free_energies": "A free energy adds to each method's energy the zero-point and thermal terms of a rigid rotor and harmonic oscillator, with Grimme's free-rotor entropy for soft modes, at 1 mol/L. Each state is the lowest arrangement that was found for it, with no symmetry number or entropy of conformers, so values are for one bond. Changes of conformer and of hydrogen bonds, the moves of protons away from an intermediate's centre or within the reactants' and products' complexes, and a metal's uptake of water are all taken to be fast.", "barriers_and_rates": "The barrier is the largest rise in free energy along the path, from the separate reactants, their complex, or any intermediate that is reached before that rise's top. B3LYP-D4, with estimated thermal terms, judges which minima off the path are so reached. But where such a minimum seemed deep enough to raise the barrier, and its way in lay within about 30 kJ/mol of that top, ωB97M-V at 25 °C settles it for all methods. Every method's barrier is along the path that is lowest by ωB97M-V, which needn't be its own lowest. Rates are Eyring's, with no tunnelling or recrossing. The continuum is that of pure water at 25 °C at every temperature, which is a rough stand-in for a hot or concentrated bath, and its own entropy is counted in the energy. Bringing molecules together costs a gas's entropy here, so a barrier from the separate reactants probably grows too fast with temperature, by roughly 15 kJ/mol in 100 K, and these rates give no reliable activation energy."}, "known_errors": "These calculations missed their check against measurements, in every method. On 31 measured rates of molecules in water, ωB97M-V's barriers are 13 kJ/mol (17%) off on average, which is over a hundredfold in rate. It orders 49 of 53 clearly different pairs of molecules' rates rightly, but its differences are about as far off as the measured ones are large. Against 19 etch rates of Si, Ge and their compounds, each taken as one site's barrier, it's 27 kJ/mol (30%) off, and orders only 16 of 21 clear pairs rightly, so it doesn't predict selectivities. Its 22 activation energies are 30 kJ/mol (51%) too low on average. No molecule tested an oxidation, fluoride's attack on Si, or any bond of Si or Ge but Si–O, and nothing tested HfO₂, ZrO₂, a low-k film or any III–V compound but AlN. For Si–Si and Si–H bonds, ωB97M-V's barriers are 4 kJ/mol (5%) off on average against five etch rates of silicon, in baths with no oxidant. Water's own path also runs in such a bath, so a barrier above water's doesn't mean that this etchant slows the step. In our own tests, three new searches in place of the one, with an earlier and less thorough way of following them up, moved 102 barriers by 4 kJ/mol (6%) on average, 13 of them by over 10, and by at most 26. Converging and vibrating the structures again in a triple-zeta basis on every atom moved 21 smaller cases' barriers by 1.2 kJ/mol (1.4%) on average, and by at most 4. The forces leave out the grid's response. Adding it, on a finer grid, moved 34 structures' free energies by 0.3 kJ/mol on average (0.4% of a typical barrier), and by at most 3.", "separate_reactants": {"about": "The zero of every level is the cluster alone at 1 mol/L, and the etchant together with its waters at 1 mol/L, each in the continuum.", "cluster": {"centre": "Si3", "centre's_charge": 1.24, "centre's_neighbours": [{"atoms": "Si3–H10", "group": "H, which leaves", "length_ang": 1.479, "bond_order": 0.88, "charge": -0.18}, {"atoms": "Si3–O2", "group": "O(Si)", "length_ang": 1.641, "bond_order": 0.73, "charge": -1.01, "hydrogen_bonds_accepted": 0, "angle_from_the_leaving_atom": 107}, {"atoms": "Si3–Si4", "group": "SiH₃", "length_ang": 2.351, "bond_order": 0.93, "charge": 0.31, "angle_from_the_leaving_atom": 114}, {"atoms": "Si3–O5", "group": "O(Si)", "length_ang": 1.641, "bond_order": 0.73, "charge": -1.01, "hydrogen_bonds_accepted": 0, "angle_from_the_leaving_atom": 107}], "highest_filled_eV": -9.711, "lowest_empty_eV": 0.897}, "etchant_with_its_waters": {"molecules": "OH⁻ + 3 H₂O", "highest_filled_eV": -9.85}}, "mechanism": "associative: the centre takes a new group, and the bond breaks afterwards", "lowest_path_found": [{"point": "the reactants' complex", "molecules": "Si₄H₁₀O₂ + OH⁻ + 3 H₂O", "free_energy_at_25_C_kJ_per_mol": {"ωB97M-V": 36.0, "PBE0-D3(BJ)": 38.0, "r²SCAN-D4": 34.3, "LC-ωPBE-D3(BJ)": 39.3, "ωB97M-V in C-PCM": 42.7}, "energy_without_thermal_terms_by_ωB97M-V_kJ_per_mol": -28.3, "centre": "Si3", "centre's_charge": 1.21, "centre's_neighbours": [{"atoms": "Si3–H7", "group": "H, which leaves", "length_ang": 1.482, "bond_order": 0.88, "charge": -0.17}, {"atoms": "Si3–O2", "group": "O(Si)", "length_ang": 1.647, "bond_order": 0.72, "charge": -1.0, "hydrogen_bonds_accepted": 1, "angle_from_the_leaving_atom": 108}, {"atoms": "Si3–Si4", "group": "SiH₃", "length_ang": 2.347, "bond_order": 0.94, "charge": 0.34, "angle_from_the_leaving_atom": 114}, {"atoms": "Si3–O5", "group": "O(Si)", "length_ang": 1.648, "bond_order": 0.72, "charge": -1.0, "hydrogen_bonds_accepted": 1, "angle_from_the_leaving_atom": 107}], "imaginary_modes_counted_as_real_per_cm": ["29i", "4i"]}, {"point": "saddle 1", "what": "Between the two ends of its descents, Si3–O11 forms and H27 moves from O11 to O8.", "unstable_mode_per_cm": "664i", "that_mode_mostly_changes": ["O8–H27", "O11–H27"], "free_energy_at_25_C_kJ_per_mol": {"ωB97M-V": 37.0, "PBE0-D3(BJ)": 41.6, "r²SCAN-D4": 32.2, "LC-ωPBE-D3(BJ)": 43.1, "ωB97M-V in C-PCM": 36.4}, "energy_without_thermal_terms_by_ωB97M-V_kJ_per_mol": -29.2, "centre": "Si3", "centre's_charge": 1.22, "centre's_neighbours": [{"atoms": "Si3–H7", "group": "H, which leaves", "length_ang": 1.473, "bond_order": 0.87, "charge": -0.18}, {"atoms": "Si3–O2", "group": "O(Si)", "length_ang": 1.673, "bond_order": 0.67, "charge": -1.02, "hydrogen_bonds_accepted": 0, "angle_from_the_leaving_atom": 102}, {"atoms": "Si3–Si4", "group": "SiH₃", "length_ang": 2.338, "bond_order": 0.93, "charge": 0.32, "angle_from_the_leaving_atom": 117}, {"atoms": "Si3–O5", "group": "O(Si)", "length_ang": 1.652, "bond_order": 0.71, "charge": -1.01, "hydrogen_bonds_accepted": 0, "angle_from_the_leaving_atom": 113}, {"atoms": "Si3–O11", "group": "OH₂", "length_ang": 2.628, "bond_order": 0.11, "charge": -0.83, "hydrogen_bonds_accepted": 1, "angle_from_the_leaving_atom": 72}], "other_changing_bonds": [{"atoms": "O8–H27", "length_ang": 1.264, "bond_order": 0.39}, {"atoms": "O11–H27", "length_ang": 1.168, "bond_order": 0.48}]}, {"point": "intermediate 1", "what": "an adduct", "molecules": "Si₄H₁₁O₃⁻ + 3 H₂O", "free_energy_at_25_C_kJ_per_mol": {"ωB97M-V": -6.6, "PBE0-D3(BJ)": 1.2, "r²SCAN-D4": -4.0, "LC-ωPBE-D3(BJ)": 0.8, "ωB97M-V in C-PCM": -2.9}, "energy_without_thermal_terms_by_ωB97M-V_kJ_per_mol": -85.4, "centre": "Si3", "centre's_charge": 1.22, "centre's_neighbours": [{"atoms": "Si3–H7", "group": "H, which leaves", "length_ang": 1.5, "bond_order": 0.82, "charge": -0.23}, {"atoms": "Si3–O2", "group": "O(Si)", "length_ang": 1.796, "bond_order": 0.51, "charge": -1.02, "hydrogen_bonds_accepted": 1, "angle_from_the_leaving_atom": 91}, {"atoms": "Si3–Si4", "group": "SiH₃", "length_ang": 2.353, "bond_order": 0.9, "charge": 0.28, "angle_from_the_leaving_atom": 121}, {"atoms": "Si3–O5", "group": "O(Si)", "length_ang": 1.852, "bond_order": 0.46, "charge": -1.02, "hydrogen_bonds_accepted": 1, "angle_from_the_leaving_atom": 89}, {"atoms": "Si3–O8", "group": "OH", "length_ang": 1.706, "bond_order": 0.67, "charge": -0.87, "hydrogen_bonds_accepted": 1, "angle_from_the_leaving_atom": 119}]}, {"point": "saddle 2", "what": "Between the two ends of its descents, Si3–H7 breaks, H24 moves from O10 to O11 and H26 moves from O11 to H7.", "unstable_mode_per_cm": "644i", "that_mode_mostly_changes": ["H7–H26", "O11–H26"], "free_energy_at_25_C_kJ_per_mol": {"ωB97M-V": 28.1, "PBE0-D3(BJ)": 30.2, "r²SCAN-D4": 18.8, "LC-ωPBE-D3(BJ)": 36.5, "ωB97M-V in C-PCM": 23.4}, "energy_without_thermal_terms_by_ωB97M-V_kJ_per_mol": -35.7, "centre": "Si3", "centre's_charge": 1.49, "centre's_neighbours": [{"atoms": "Si3–H7", "group": "H, which leaves", "length_ang": 2.696, "bond_order": 0.07, "charge": -0.47}, {"atoms": "Si3–O2", "group": "O(Si)", "length_ang": 1.655, "bond_order": 0.69, "charge": -1.0, "hydrogen_bonds_accepted": 1, "angle_from_the_leaving_atom": 77}, {"atoms": "Si3–Si4", "group": "SiH₃", "length_ang": 2.328, "bond_order": 0.91, "charge": 0.31, "angle_from_the_leaving_atom": 64}, {"atoms": "Si3–O5", "group": "O(Si)", "length_ang": 1.645, "bond_order": 0.7, "charge": -1.01, "hydrogen_bonds_accepted": 0, "angle_from_the_leaving_atom": 173}, {"atoms": "Si3–O10", "group": "OH", "length_ang": 1.645, "bond_order": 0.76, "charge": -0.9, "hydrogen_bonds_accepted": 1, "angle_from_the_leaving_atom": 83}], "other_changing_bonds": [{"atoms": "H7–H26", "length_ang": 1.147, "bond_order": 0.38}, {"atoms": "O11–H24", "length_ang": 1.617, "bond_order": 0.15}, {"atoms": "O11–H26", "length_ang": 1.128, "bond_order": 0.51}]}, {"point": "the products' complex", "molecules": "Si₄H₉O₃⁻ + H₂ + 3 H₂O", "free_energy_at_25_C_kJ_per_mol": {"ωB97M-V": -111.7, "PBE0-D3(BJ)": -100.9, "r²SCAN-D4": -114.7, "LC-ωPBE-D3(BJ)": -105.0, "ωB97M-V in C-PCM": -111.4}, "energy_without_thermal_terms_by_ωB97M-V_kJ_per_mol": -152.8, "centre": "Si3", "centre's_charge": 1.5, "centre's_neighbours": [{"atoms": "Si3–H7", "group": "H₂, which leaves", "length_ang": 4.238, "bond_order": 0, "charge": 0.0}, {"atoms": "Si3–O2", "group": "O(Si)", "length_ang": 1.66, "bond_order": 0.68, "charge": -1.02, "hydrogen_bonds_accepted": 0}, {"atoms": "Si3–Si4", "group": "SiH₃", "length_ang": 2.34, "bond_order": 0.88, "charge": 0.28}, {"atoms": "Si3–O5", "group": "O(Si)", "length_ang": 1.657, "bond_order": 0.68, "charge": -1.01, "hydrogen_bonds_accepted": 0}, {"atoms": "Si3–O8", "group": "O", "length_ang": 1.593, "bond_order": 0.93, "charge": -1.03, "hydrogen_bonds_accepted": 3}]}], "barrier": {"at_25_C_kJ_per_mol": {"ωB97M-V": 37.0, "PBE0-D3(BJ)": 41.6, "r²SCAN-D4": 34.3, "LC-ωPBE-D3(BJ)": 43.1, "ωB97M-V in C-PCM": 42.7}, "range_over_the_methods_kJ_per_mol": 8.8, "that_range_as_percent_of_ωB97M-V's_barrier": 24, "by_ωB97M-V_it_runs": "from the separate reactants to saddle 1", "its_parts_by_ωB97M-V_kJ_per_mol": {"energy_in_a_vacuum": -80.6, "the_continuum": 51.4, "zero_point_energy": 5.2, "thermal_enthalpy": -3.8, "minus_T_times_entropy": 64.8}, "the_same_rise_by_the_structures'_B3LYP-D4_kJ_per_mol": 46.5}, "rates": [{"celsius": 25, "barrier_by_ωB97M-V_kJ_per_mol": 37.0, "log10_of_the_rate_per_second_with_1_mol_per_L_of_etchant": {"ωB97M-V": 6.3, "PBE0-D3(BJ)": 5.5, "r²SCAN-D4": 6.8, "LC-ωPBE-D3(BJ)": 5.2, "ωB97M-V in C-PCM": 5.3}, "log10_of_the_dilute_rate_constant_from_the_separate_reactants_by_ωB97M-V_L_per_mol_s": 6.3}, {"celsius": 80, "barrier_by_ωB97M-V_kJ_per_mol": 48.4, "log10_of_the_rate_per_second_with_1_mol_per_L_of_etchant": {"ωB97M-V": 5.7, "PBE0-D3(BJ)": 5.0, "r²SCAN-D4": 6.3, "LC-ωPBE-D3(BJ)": 4.8, "ωB97M-V in C-PCM": 5.1}}], "net_reaction": {"about": "That bond's reaction with the neutral reagent, between separate molecules in the continuum with no explicit water, each at 1 mol/L but for water, which is pure. Against eight measured equilibria, ωB97M-V's net reactions are 28 kJ/mol (109%) too favourable for the four in which HF replaces a borate's OH, and 6 (47%) off on average for the rest.", "smiles": "O + [SiH3]O[SiH]([SiH3])O[SiH3] >> O[Si]([SiH3])(O[SiH3])O[SiH3] + [H][H]", "free_energy_at_25_C_kJ_per_mol": {"ωB97M-V": -91.7, "PBE0-D3(BJ)": -83.7, "r²SCAN-D4": -97.6, "LC-ωPBE-D3(BJ)": -86.9, "CCSD(T)": -90.1, "ωB97M-V in C-PCM": -98.9}, "energy_without_thermal_terms_by_ωB97M-V_kJ_per_mol": -81.0}, "other_saddles_or_held_points": {"about": "These are the structures' own B3LYP-D4 energies, with no thermal terms, above the reactants' complex. None is on the paths above.", "list": [{"between": ["intermediate 1", "an intermediate with the bond broken and a new group on the centre"], "is_a_saddle": true, "energy_kJ_per_mol": 5.7, "changing_bonds_ang": ["Si–H 2.27"]}]}, "starts_in_the_search": 8573, "series": ["Si–H, with SiH₃ or OSiH₃ on the centre, in which what changes is the number of OSiH₃ groups on the centre", "Si(OSiH₃)₂(SiH₃)–H with each etchant"], "structures_ang": {"the separate cluster": ["Si -0.130 -2.521 0.706", "O -0.187 -1.541 -0.617", "Si -0.222 -0.019 -1.230", "Si -2.047 1.151 -0.322", "O 1.175 0.759 -0.861", "Si 2.127 1.476 0.278", "H 1.213 -2.439 1.330", "H -1.158 -2.097 1.688", "H -0.397 -3.907 0.261", "H -0.267 -0.149 -2.703", "H -3.322 0.463 -0.657", "H -2.097 2.537 -0.858", "H -1.918 1.218 1.158", "H 3.106 2.340 -0.419", "H 1.288 2.294 1.187", "H 2.836 0.436 1.060"], "the reactants' complex": ["Si -2.537 -0.789 -0.234", "O -1.219 -0.561 0.744", "Si -0.007 -1.359 1.525", "Si 0.181 -0.441 3.676", "O 1.382 -1.149 0.664", "Si 2.827 -0.338 0.674", "H -0.318 -2.808 1.501", "O 0.401 1.409 -2.392", "O 0.523 -1.199 -2.250", "O -1.788 2.037 -3.658", "O 0.043 2.105 0.107", "H -2.483 0.197 -1.333", "H -3.763 -0.575 0.570", "H -2.524 -2.170 -0.771", "H 0.302 1.038 3.590", "H 1.373 -0.984 4.379", "H -1.037 -0.781 4.456", "H 2.953 0.435 -0.579", "H 2.871 0.565 1.849", "H 3.921 -1.333 0.765", "H 1.199 1.779 -2.795", "H 0.495 -0.185 -2.314", "H 0.824 -1.367 -1.344", "H -2.457 1.471 -3.247", "H -0.922 1.800 -3.176", "H 0.214 1.858 -0.862", "H -0.455 1.347 0.453"], "saddle 1": ["Si -1.025 -0.374 -3.906", "O -0.550 -0.870 -2.413", "Si -0.139 -0.193 -0.940", "Si 2.083 0.510 -1.132", "O -1.199 1.066 -0.804", "Si -1.488 2.447 0.040", "H -0.423 -1.290 0.002", "O 1.829 -1.267 2.403", "O -1.641 -0.394 2.780", "O -0.195 -2.835 2.954", "O 0.556 0.582 1.473", "H -0.203 0.778 -4.360", "H -2.451 0.035 -3.894", "H -0.849 -1.505 -4.847", "H 2.555 0.431 -2.546", "H 2.990 -0.349 -0.326", "H 2.254 1.921 -0.695", "H -0.242 3.220 0.256", "H -2.135 2.165 1.341", "H -2.416 3.261 -0.784", "H 2.426 -1.594 1.716", "H -1.271 -1.296 2.896", "H -0.906 0.080 2.315", "H 0.625 -2.290 2.704", "H -0.395 -3.364 2.167", "H 1.001 1.412 1.694", "H 1.208 -0.285 1.907"], "intermediate 1": ["Si -2.374 -0.820 -2.372", "O -0.951 -0.501 -1.637", "Si -0.619 -0.245 0.109", "Si 0.109 1.972 -0.191", "O -0.248 -0.014 1.910", "Si -1.305 0.150 3.143", "H -2.042 -0.560 0.460", "O 0.522 -1.513 0.069", "O 2.411 0.097 2.533", "O 2.923 -0.869 -1.139", "O 1.235 -0.050 -3.265", "H -2.137 -0.930 -3.834", "H -3.374 0.260 -2.142", "H -2.977 -2.094 -1.893", "H -0.048 2.540 -1.562", "H 1.555 2.105 0.158", "H -0.618 2.897 0.730", "H -2.261 1.269 2.915", "H -0.547 0.435 4.390", "H -2.109 -1.085 3.356", "H 0.845 -1.718 0.959", "H 1.449 0.083 2.305", "H 2.852 0.294 1.693", "H 3.256 -0.106 -0.644", "H 2.082 -1.114 -0.682", "H 0.420 -0.199 -2.731", "H 1.950 -0.285 -2.636"], "saddle 2": ["Si -0.335 -1.086 2.396", "O -0.603 -0.489 0.874", "Si -0.045 0.699 -0.134", "Si 0.212 2.757 0.923", "O -1.202 0.814 -1.299", "Si -2.776 0.638 -1.726", "H 1.709 0.746 1.912", "O -1.432 -2.662 -0.956", "O 0.689 -1.943 -2.649", "O 1.265 0.186 -0.988", "O 3.346 -0.081 0.574", "H -0.423 -0.035 3.432", "H -1.445 -2.051 2.615", "H 0.943 -1.825 2.483", "H -0.682 3.777 0.283", "H -0.184 2.699 2.352", "H 1.595 3.280 0.795", "H -3.544 -0.021 -0.643", "H -2.859 -0.175 -2.962", "H -3.357 1.978 -1.988", "H -1.283 -1.989 -0.268", "H -0.705 -2.496 -1.597", "H 1.423 -2.575 -2.627", "H 2.130 0.074 -0.479", "H 0.985 -1.188 -2.087", "H 2.585 0.335 1.296", "H 3.993 0.635 0.468"], "the products' complex": ["Si 1.159 2.485 1.884", "O 0.293 1.988 0.579", "Si 0.023 0.669 -0.390", "Si 0.878 1.189 -2.506", "O -1.625 0.576 -0.535", "Si -2.917 -0.315 -0.046", "H -2.349 -1.272 -3.317", "O 0.644 -0.660 0.232", "O 3.195 -0.659 0.992", "O 0.157 -3.002 -0.940", "O -0.267 -1.381 2.642", "H 0.551 3.739 2.389", "H 1.132 1.461 2.958", "H 2.569 2.747 1.503", "H 0.206 2.370 -3.117", "H 0.726 0.050 -3.451", "H 2.333 1.503 -2.419", "H -2.600 -1.764 -0.058", "H -4.038 -0.050 -0.979", "H -3.324 0.079 1.326", "H 0.335 -2.118 -0.508", "H 3.160 -0.619 1.959", "H 2.237 -0.661 0.706", "H -1.699 -1.501 -2.995", "H -0.803 -3.110 -0.873", "H -0.049 -0.634 3.218", "H 0.075 -1.107 1.745"]}, "run_times": ["search by a learned potential (OrbMol-v2) plus a model of solvation (27 atoms): 799 s on 32 vCPUs (AMD EPYC).", "convergence of saddles, with the descents to their ends, by B3LYP-D4 in C-PCM water, in PySCF, 4 runs (27 atoms): 616 to 5,186 s each on 8 vCPUs (AMD EPYC, Intel Xeon).", "relaxation of the lowest candidates by B3LYP-D4 in C-PCM water, in PySCF, 4 runs (17 to 27 atoms): 199 to 604 s each on 8 vCPUs (AMD EPYC, Intel Xeon).", "vibrations by B3LYP-D4 in C-PCM water, in PySCF, 7 runs (16 to 27 atoms): 169 to 963 s each on 16 vCPUs (AMD EPYC, Intel Xeon).", "search by a learned potential (OrbMol-v2) plus a model of solvation, 3 runs (11 to 17 atoms): 148 to 298 s each on 16 vCPUs (AMD EPYC).", "relaxation of the lowest candidates by B3LYP-D4 in C-PCM water, in PySCF, 4 runs (2 to 16 atoms): 12 to 212 s each on 4 vCPUs (AMD EPYC).", "vibrations by B3LYP-D4 in C-PCM water, in PySCF, 3 runs (2 to 11 atoms): 4 to 101 s each on 4 vCPUs (AMD EPYC).", "search by a learned potential (OrbMol-v2) plus a model of solvation, 2 runs (2 to 3 atoms): 10 to 13 s each on 4 vCPUs (AMD EPYC).", "def2-TZVPD single points in PySCF, in four functionals in SMD water, and in ωB97M-V also in C-PCM and a vacuum, 10 runs (2 to 27 atoms): 5 to 1,292 s each on 4 vCPUs (AMD EPYC)."]}